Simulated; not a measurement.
{"what": "The passage of one K atom through monolayer 1T-PtSe₂ with no defect.", "series": ["Metals through monolayer 1T-PtSe₂ with no defect (the metal changes)", "K through openings in monolayer 1T-PtSe₂ (the opening changes)", "K through sheets with no defect (the sheet changes)"], "method": "Plane-wave PAW DFT in our DFT code, with a smooth cutoff about 570 eV, Gaussian smearing of 0.01 eV, a dipole correction and a search for lower electronic states at each minimum and top. Structures, and every value that names no other method, are from r²SCAN+rVV10 on Γ alone, at its own lattice constant. The values of HSE06+rVV10, rev-vdW-DF2, RPBE are single points at those structures, and not their own minima or saddles. HSE06's rVV10 has our DFT code's own fitted damping. RPBE has no dispersion. Each value under energies includes the change that r²SCAN+rVV10 gave on a Γ-centred 3×3 k-mesh. The periodic cell is neutral, with one guest, and the sheet free-standing, with no substrate, metal film or field. Energies are static, with no zero-point or thermal terms, and with collinear spin and no spin–orbit coupling.", "search": "The learned potential PET-MAD-S 1.6 proposed the structures: it dropped the atom on up to ten spots of each face (or of one, where they're alike) and put it at 16 random places in the sheet, all within 2.4 Å of the cell's middle, and relaxed 12 ways through, of which 2 had their minima relaxed in DFT. The minima and tops given here were then relaxed in r²SCAN+rVV10, with every atom free and the cell fixed, the tops by a climbing elastic band. The atom was also dropped on any of the usual sites that those lacked in r²SCAN+rVV10 itself. The path is the lowest over all those hops, which may be joined through copies by symmetry. Hops that looked far lower than the highest weren't climbed. No path was tried on which the atom stays behind in place of one of the sheet's, so a lower route may exist. The landings and the path were chosen on the coarser k-mesh. In choosing the deepest minimum, one more within 0.15 eV of the lowest was also compared on the finer one.", "lab_check": "The barriers are unchecked, as we found no measured one for a metal's passage through a known opening. Against related measurements, mostly on supported sheets or bulk crystals, r²SCAN+rVV10 missed two of our marks. Taking a top under the free atom's energy plus 0.3 eV as passable, it gave 4 of 5 reported outcomes (3 of them inferred with DFT's help), but not the only one that was blocked, Au at bilayer silica. For K on graphene it gave a binding 46% (0.46 eV) stronger, and a height just over 7% lower, than those on graphite, against marks of 25% and 7%. It met our marks on 6 bond lengths in graphene's holes (1.2% off on average; 4 are EXAFS fits of N-doped carbon powders) and on adatoms' sites and magnetism (5 of 6 right, but not Co's site).", "known_errors": "The search can miss a lower path or minimum. A second one, with other random starts and twice the effort, moved 5 of 58 random cases' barriers by over 0.1 eV: one down by 0.4 eV (53%), and four up by 8 to 14%. Another learned potential led DFT to a barrier over 0.1 eV lower in 2 of 27 (by 4 to 5%), and to such a deeper minimum in 1 of 28 (by 7% of its binding). Cells about twice as large moved 10 barriers by 0.05 eV on average (1.5% of their mean, but 45% of the smallest), and their binding energies by up to 7%, though the cases that depend most on the k-mesh weren't among them. In 4 cases VASP, on the same structures, differed by up to 0.02 eV in the barrier (at most 8%) and up to 0.13 eV in the binding energy (29% of that one).", "definitions": "A minimum counts if the guest has pulled none of the sheet's atoms from its place, or else only where no other was found. A landing is the lowest such one that an atom dropped from that side relaxed into, which can lie within the sheet, or at which the proposed paths stopped at over 1.8 Å from the middle on that side, if the way from there has the same top. A barrier is the path's top over that landing, so it leaves out the energy to get away again afterwards. The binding energy is the free atom's and the empty sheet's, less that of the deepest minimum that counts, which needn't lie on the path. A height is over the sheet's middle plane, as that lies about the atom. The solid metal is bcc K.", "doubts": ["Some of these results are doubtful; see the notes after them."], "empty_sheet": {"cell": "Pt16Se32", "unstrained_lattice_constant_A": 3.684, "faces_are_alike": true, "widest_straight_channel_radius_to_the_nuclei_A": 1.22, "cell_moment_muB": {"r²SCAN+rVV10": 0.0, "HSE06+rVV10": 0.0, "rev-vdW-DF2": 0.0, "RPBE": 0.0}, "highest_filled_and_lowest_empty_level_from_the_upper_vacuum_eV": {"r²SCAN+rVV10": [-5.87, -4.3], "HSE06+rVV10": [-6.06, -4.14]}}, "free_atom_moment_muB": {"r²SCAN+rVV10": 1.0, "HSE06+rVV10": 1.0, "rev-vdW-DF2": 1.0, "RPBE": 1.0}, "energies": {"barrier_from_above_eV": {"r²SCAN+rVV10": 4.9, "HSE06+rVV10": 4.9, "rev-vdW-DF2": 4.42, "RPBE": 4.32}, "binding_energy_eV": {"r²SCAN+rVV10": 2.03, "HSE06+rVV10": 1.93, "rev-vdW-DF2": 1.79, "RPBE": 1.44}, "top_over_the_free_atom_eV": {"r²SCAN+rVV10": 2.86, "HSE06+rVV10": 2.96, "rev-vdW-DF2": 2.63, "RPBE": 2.88}, "deepest_minimum_over_the_solid_metal_eV": {"r²SCAN+rVV10": -1.11}, "top_over_the_solid_metal_eV": {"r²SCAN+rVV10": 3.79}}, "rates": {"about": "log₁₀ of the passages a second of an atom at the upper landing, by Arrhenius's law with an assumed, and not calculated, attempt frequency of 10¹³ per second. It leaves out getting away on the far side, and the atom's leaving by easier ways.", "at_100_C": {"r²SCAN+rVV10": -53.2, "HSE06+rVV10": -53.2, "rev-vdW-DF2": -46.7, "RPBE": -45.3, "spread_in_decades": 7.8}, "at_400_C": {"r²SCAN+rVV10": -23.7, "HSE06+rVV10": -23.7, "rev-vdW-DF2": -20.1, "RPBE": -19.3, "spread_in_decades": 4.3}}, "landing_from_above": {"nearest_neighbours_A": {"Se": [3.24, 3.24, 3.24]}, "guest_hirshfeld_moment_muB": 0.04, "guest_bader_charge_e": 0.87, "largest_move_of_a_sheet_atom_A": 0.06, "cell_moment_muB": {"r²SCAN+rVV10": 1.0, "HSE06+rVV10": 1.0, "rev-vdW-DF2": 1.0, "RPBE": 1.0}, "about_the_moments": "On the finer k-mesh r²SCAN+rVV10 gives the cell 0.77 μB, so these moments, and the splitting of any levels, come partly from the coarser one.", "highest_filled_and_lowest_empty_level_from_the_upper_vacuum_eV": {"r²SCAN+rVV10": [-3.41, -3.13], "HSE06+rVV10": [-3.58, -3.0]}}, "structures": {"about": "Cartesian positions in Å, from r²SCAN+rVV10, of the guest and of 24 of the sheet's atoms about its way.", "cell": [[14.737, 0.0, 0.0], [-7.368, 12.763, 0.0], [0.0, 0.0, 17.0]], "empty": ["Pt -0.92 1.60 0.00", "Se 0.92 0.53 1.33", "Se -0.92 -0.53 -1.33", "Se -0.92 3.72 1.33", "Se -2.76 2.66 -1.33", "Pt 2.76 -4.79 0.00", "Pt 0.92 -1.60 0.00", "Se 2.76 -2.66 1.33", "Se 0.92 -3.72 -1.33", "Pt 2.76 1.60 0.00", "Se 4.61 0.53 1.33", "Se 2.76 -0.53 -1.32", "Pt 0.92 4.79 0.00", "Se 2.76 3.72 1.33", "Se 0.92 2.66 -1.33", "Pt 4.61 -1.60 0.00", "Se -4.61 -2.66 1.32", "Pt -4.61 1.60 0.00", "Se -2.76 0.53 1.33", "Se -4.61 -0.53 -1.33", "Pt -0.92 -4.79 0.00", "Pt -2.76 -1.60 0.00", "Se -0.92 -2.66 1.33", "Se -2.76 -3.72 -1.33"], "landing_from_above": ["K -0.92 -0.53 3.82", "Pt -0.92 1.60 0.01", "Se 0.90 0.52 1.35", "Se -0.92 -0.53 -1.32", "Se -0.92 3.72 1.33", "Se -2.75 2.66 -1.32", "Pt 2.76 -4.79 0.00", "Pt 0.92 -1.60 0.01", "Se 2.76 -2.66 1.33", "Se 0.92 -3.71 -1.32", "Pt 2.78 1.60 -0.01", "Se 4.61 0.54 1.32", "Se 2.76 -0.54 -1.32", "Pt 0.92 4.79 0.00", "Se 2.77 3.72 1.32", "Se 0.91 2.66 -1.32", "Pt 4.61 -1.59 0.00", "Se -4.61 -2.66 1.33", "Pt -4.62 1.60 -0.01", "Se -2.74 0.52 1.35", "Se -4.60 -0.54 -1.32", "Pt -0.92 -4.80 -0.01", "Pt -2.76 -1.60 0.01", "Se -0.92 -2.63 1.35", "Se -2.77 -3.71 -1.32"]}, "notes_on_the_results": {"doubts": ["The finer k-mesh moved r²SCAN+rVV10's barrier from 4.61 to 4.90 eV, so it probably depends on the cell's size too. On that mesh the guest leaves a band partly filled, which at this coverage costs an energy that a lone atom wouldn't pay."]}, "run_times": ["relaxation with r²SCAN+rVV10 in our DFT code (3 atoms): 9 s on 8 vCPUs (AMD EPYC).", "starting structures, relaxed by the learned potential PET-MAD-S 1.6 (48 atoms): 30 s on 4 vCPUs (AMD EPYC).", "r²SCAN+rVV10 relaxations in our DFT code, with searches for lower electronic states, 7 runs (48 to 49 atoms): 60 to 368 s each on 16 vCPUs (AMD EPYC, Intel Xeon).", "a search for resting places and paths, by the learned potential PET-MAD-S 1.6 (49 atoms): 883 s on 8 vCPUs (AMD EPYC).", "r²SCAN+rVV10 climbing elastic band in our DFT code, with a search for lower electronic states at its top, 2 runs (49 atoms): 1,733 to 2,156 s each on 16 vCPUs (AMD EPYC).", "single points in our DFT code, with searches for lower electronic states, by r²SCAN+rVV10, rev-vdW-DF2, RPBE, 5 runs (1 to 49 atoms): 86 to 1,124 s each on 16 vCPUs (AMD EPYC, Intel Xeon 6975P-C).", "HSE06+rVV10 single point in our DFT code, started from r²SCAN+rVV10's, with searches for lower electronic states, 3 runs (1 to 49 atoms): 17 to 30 s each on one H200.", "single points in our DFT code, with searches for lower electronic states, by r²SCAN+rVV10 (48 atoms): 145 s on 16 vCPUs (AMD EPYC).", "HSE06+rVV10 single point in our DFT code, started from r²SCAN+rVV10's, with searches for lower electronic states (48 atoms): 31 s on one H100.", "r²SCAN+rVV10 relaxation of the solid metal in our DFT code (1 atoms): 26 s on 8 vCPUs (Intel Xeon)."]}